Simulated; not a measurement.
{"formula": "CdZn2Te3", "space_group": "Cc", "property": "point defect", "of": {"defect": "Te on Cd's site"}, "method": {"name": "HSE06 supercell at one k-point, with the atoms held where r²SCAN+rVV10 left them after a search in PBEsol, and corrected for its size", "program": "VASP 6.6.1, with our DFT code for the band gap and the permittivities, and pydefect 0.10.1 for the correction"}, "notes": ["Charges from +4 to −2 were calculated, in a supercell of 48 atoms whose images lie 11.6 Å apart. There, at one mean-value k-point, away from Γ, VASP relaxed 29 defect structures with PBEsol, and then, with r²SCAN+rVV10, the best at each charge that the defect held. A relaxation stops, often at its first step in the second functional, once it is predicted to gain under 4 meV more in the first or 8 meV in the second, and that gain is counted. One that runs out of steps may have up to 50 meV left. The size correction (after Kumagai and Oba) uses a static permittivity of 10.4 to 10.5 by axis.", "Only the nearest neighbours are listed, so longer bonds may be left out.", "The remaining notes are on the crystal's structure and ground state.", "The gap in r²SCAN+rVV10 is typically 20 to 30% too narrow, by our tests.", "With spin–orbit coupling a gap in r²SCAN+rVV10 is usually too narrow, so it needn't be nearer the real one than the gap without."], "caution": "Some of these results are doubtful; see the notes after them.", "structure": {"cell": {"a": 7.614, "b": 13.23, "c": 7.596, "beta": 109.18}, "sites": [["Cd", "4a", 0, 0.086, 0], ["Zn", "4a", 0.0006, 0.4169, 0.0019], ["Zn", "4a", 0.0008, 0.2542, 0.5026], ["Te", "4a", 0.1092, 0.4183, 0.3699], ["Te", "4a", 0.133, 0.2598, 0.8716], ["Te", "4a", 0.1357, 0.0927, 0.3904]], "relaxed_in": "r²SCAN+rVV10", "starting_structure": "a calculated one from the Alexandria database"}, "values": {"host_band_gap_eV": 2.01, "stable_charges": [2, 1, 0, -1, -2], "transition_levels": [{"charges": "+2/+1", "above_valence_band_eV": 0.12, "below_conduction_band_eV": 1.89}, {"charges": "+1/0", "above_valence_band_eV": 0.49, "below_conduction_band_eV": 1.53}, {"charges": "0/-1", "above_valence_band_eV": 1.49, "below_conduction_band_eV": 0.52}, {"charges": "-1/-2", "above_valence_band_eV": 1.5, "below_conduction_band_eV": 0.51}]}, "ground_state": {"method": "r²SCAN+rVV10", "program": "our DFT code", "energy_above_hull_meV_per_atom": 5, "magnetic_order": "none"}, "notes_on_the_results": {"notes": ["VASP then ran HSE06 on five of the defect's structures and on the perfect cell, with the atoms held. Those are the states that were stable in r²SCAN or might become so, and the hybrid hasn't tested any other charge. The valence-band top is the perfect cell's highest level, moved by r²SCAN's step from its k-point to the true top, and the gap of 2.0 eV is HSE06's by our DFT code. These values leave out spin–orbit coupling, which narrows the ground state's gap by 0.27 eV.", "As the Fermi level rises through the gap, the defect's charge goes from +2 to +1, then 0, then −1, then −2. (+2/+1) lies 0.12 eV above the valence-band top and 1.89 eV below the conduction-band bottom. (+1/0) lies 0.49 eV above the valence-band top and 1.53 eV below the conduction-band bottom. (0/−1) lies 1.49 eV above the valence-band top and 0.52 eV below the conduction-band bottom. (−1/−2) lies 1.50 eV above the valence-band top and 0.51 eV below the conduction-band bottom.", "Counting from the valence-band top, the study from r²SCAN+rVV10's energies, in the same gap, has (+2/+1) at 0.11 eV; (+1/0) at 0.54 eV; (0/−1) at 1.35 eV; (−1/−2) at 1.50 eV.", "At a charge of +2, it has 4 Te at 2.94 to 3.01 Å, where Cd had 4 Te at 2.81 Å. At a charge of +1, with one unpaired electron and 85% of the atoms' spin on two Te, it has 4 Te at 2.91 to 3.39 Å, where Cd had 4 Te at 2.81 Å, and lies 0.7 Å off the site. At a charge of 0, it has 3 Te at 2.89 to 2.93 Å, where Cd had 4 Te at 2.81 Å (of which 1 Te is now 3.66 Å away), and lies 1.0 Å off the site. At a charge of −1, with one unpaired electron and 53% of the atoms' spin on one Te, it has 3 Te at 2.79 to 3.24 Å and 1 Zn at 2.80 Å, where Cd had 4 Te at 2.81 Å (of which 1 Te is now 3.71 Å away), and lies 1.3 Å off the site, and one Te atom has moved 1.0 Å away from the defect's site. At a charge of −2, it has 1 Zn at 2.63 Å and 2 Te at 2.75 to 3.15 Å, where Cd had 4 Te at 2.81 Å (of which 2 Te are now 3.63 to 3.78 Å away), and lies 1.6 Å off the site, and one Te atom has moved 1.2 Å away from the defect's site.", "That near the valence-band top, and at so high a charge, (+2/+1) may not lie in the gap at all, given the error of the correction for the cell's size.", "The charge −1 is stable by only 0.01 eV, which is within this method's error, so it may not be stable at all."], "on_the_method": {"known_error": "This sort of defect wasn't checked systematically, but donors' levels deeper than 0.1 eV were 0.3 eV from measured ones on average, and anion vacancies' 0.5 eV."}}, "run_times": {"this_property": ["Our DFT code, r²SCAN single point, 2 runs (12 atoms): 14 s (3×3×3 k-mesh) and 1.9 min (5×5×5 k-mesh) on 4 vCPUs.", "Our DFT code, r²SCAN single point with band energies (12 atoms, 3×3×3 k-mesh, bands at 72 k-points): 14 s on 16 vCPUs (AMD EPYC).", "Our DFT code, r²SCAN single point with band energies (12 atoms, 3×3×3 k-mesh, bands at 5 k-points): 17 s on 4 vCPUs (Intel Xeon Platinum 8488C).", "Our DFT code, HSE06 single point (12 atoms, 3×3×3 k-mesh): 80 s on 16 vCPUs (Intel Xeon).", "Our DFT code, r²SCAN single point with band energies (12 atoms, 4×4×4 k-mesh, bands at 4 k-points): 27 s on 4 vCPUs (Intel Xeon Platinum 8488C).", "Our DFT code, r²SCAN DFPT Γ-point phonons, permittivity and Born charges with their ground state (12 atoms, 36 k-points, 135-point k-mesh for the density and further k-points of its own for the field's response): 2.5 min on 16 vCPUs (AMD EPYC).", "pydefect, finite-size charge corrections, 31 runs: 2 to 4 s each on 4 vCPUs (AMD EPYC), summing to 67 s.", "Its runs, timed or not, include those on the perfect crystal, and the semilocal search for the defect's structures."]}}